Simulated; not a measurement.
{"formula": "Hf2FePd9", "space_group": "P4/mmm", "property": "relaxed structure and formation energy", "method": {"name": "r²SCAN", "program": "dft", "known_error": "On magnetic metals in our tests, it missed measured formation enthalpies by 0.08 eV per atom and volumes by 2% on average. Its competing phases and elements may have used any of our builds. Put on one zero, their energies agreed within 0.13 meV per atom in nine of ten, but about one magnetic run in fifty ended in another state."}, "notes": ["A learned potential took the relaxation's first steps, and DFT finished it. No distortion of lower symmetry was looked for, except any that an order of spins or orbitals brings, so the crystal may be unstable against one.", "The values with spin–orbit coupling rest on a further run, with no atom moved and the spins started along c. All the others leave it out.", "The hull is built from a list of measured and predicted phases of these elements, in the same method. Most of those were relaxed by a learned potential and then loosely by DFT, which in a few left the potential's cell as it was.", "In our tests the cohesive energies of 22 transition metals missed by 0.4 eV per atom on average, and a compound carries its elements' errors in proportion.", "The states at the Fermi level are averaged over about 0.1 eV.", "A label such as Pd1 counts that element's sites, in the structure's order.", "The formation energy is relative to hcp Hf, ferromagnetic bcc Fe and fcc Pd (ferromagnetic in r²SCAN, unlike the real metal; the moments lower that metal by about 10 meV per Pd atom).", "Our list of phases has no other structure of this formula, so none was compared.", "r²SCAN puts the magnetic metals Cr, Fe and Co too low in energy beside many of their compounds, so one that has been made can seem unstable, most of all where that element is among its competing phases. In our tests, the formation energies of CoSb, Co₂P, Zr₂Co, HfCo₂, FeGe, FeSi and Cr₃Si lay about 0.1 to 0.2 eV per atom above measured ones, but those of Pt's alloys with Cr or Fe (CrPt₃, FePt, FePt₃ and Fe₃Pt) lay about as far below.", "r²SCAN can give a metal moments that are too large, or that the real one lacks, and can choose the wrong order."], "values": {"formation_energy_eV_per_atom": -0.649, "energy_above_hull_meV_per_atom": 0, "cohesive_energy_eV_per_atom": 5.17, "band_gap_eV": 0.0, "states_at_fermi_level_per_eV_per_atom": 0.15, "unenhanced_sommerfeld_coefficient_mJ_per_K2_per_mol_of_atoms": 0.35, "density_g_per_cm3": 12.36, "volume_Å3_per_atom": 15.34, "magnetic_order": "antiferromagnetic", "kind_of_order_is_decided_in_this_method": true, "net_moment_μB_per_formula_unit": 0.0, "formation_energy_with_spin_orbit_eV_per_atom": -0.647, "band_gap_with_spin_orbit_eV": 0.0, "states_at_fermi_level_with_spin_orbit_per_eV_per_atom": 0.16, "dimensions_of_bonding": 3, "is_polar": false, "nearest_neighbours_Å": {"Fe–Pd": 2.75, "Pd–Pd": 2.75, "Hf–Pd": 2.77}, "neighbours": {"Hf": "12 Pd (4 at 2.77, 4 at 2.79 and 4 at 2.84 Å) [cuboctahedron]", "Fe": "12 Pd (8 at 2.75 and 4 at 2.79 Å) [cuboctahedron]", "Pd1": "8 Pd at 2.75 Å and 4 Fe at 2.79 Å [cuboctahedron]", "Pd2": "8 Pd (4 at 2.79 and 4 at 2.80 Å) and 4 Hf at 2.84 Å [cuboctahedron]", "Pd3": "4 Hf at 2.79 Å and 8 Pd (4 at 2.80 and 4 at 2.81 Å) [cuboctahedron]", "Pd4": "2 Fe at 2.75 Å, 8 Pd (2 at 2.75, 4 at 2.79 and 2 at 2.81 Å) and 2 Hf at 2.77 Å [cuboctahedron]"}, "shortest_distances_of_other_pairs_Å": {"Hf–Fe": 3.86, "Hf–Hf": 3.95, "Fe–Fe": 3.95}, "lowest_mixture_of_other_formulas": [{"formula": "Hf3FePd12", "space_group": "P4/mmm", "share_of_atoms": 0.889, "formation_energy_eV_per_atom": -0.71, "structure_is_from": "Alexandria"}, {"formula": "Fe2Pd7", "space_group": "Fmmm", "share_of_atoms": 0.083, "formation_energy_eV_per_atom": -0.157, "structure_is_by_analogy": true}, {"formula": "FePd2", "space_group": "I4/mmm", "share_of_atoms": 0.028, "formation_energy_eV_per_atom": -0.161, "structure_is_from": "Alexandria"}], "energy_above_that_mixture_meV_per_atom": 0}, "structure": {"cell": {"a": 3.951, "c": 11.793}, "sites": [["Hf", "2g", 0, 0, 0.3272], ["Fe", "1a", 0, 0, 0], ["Pd", "1c", 0.5, 0.5, 0], ["Pd", "2e", 0, 0.5, 0.5], ["Pd", "2h", 0.5, 0.5, 0.3318], ["Pd", "4i", 0, 0.5, 0.1625]], "relaxed_in": "r²SCAN", "before_relaxation": {"source": "a calculated one from the Alexandria database", "space_group": "P4/mmm", "cell": {"a": 3.981, "c": 11.887}, "sites": [["Hf", "2g", 0, 0, 0.3276], ["Fe", "1a", 0, 0, 0], ["Pd", "1c", 0.5, 0.5, 0], ["Pd", "2e", 0, 0.5, 0.5], ["Pd", "2h", 0.5, 0.5, 0.3317], ["Pd", "4i", 0, 0.5, 0.1621]]}}, "notes_on_the_results": {"notes": ["The relaxed crystal is itself among the listed phases, one from Alexandria."]}, "run_times": {"relaxation_and_ground_state": ["The learned potential PET-OMat, first guess at the structure, which DFT may not use (12 atoms): 7 s on 4 vCPUs (AMD EPYC).", "r²SCAN single point, 3 runs (12 atoms): from 11 s (50 k-points, spin-polarised) to 21 s (256 k-points, spin-polarised, light settings) on 4 vCPUs (AMD EPYC), summing to 49 s.", "r²SCAN single point, 8 runs (spin-polarised): from 14 s (24 atoms, 128 k-points, light settings) to 59 s (24 atoms, 280 k-points) on 16 vCPUs (AMD EPYC), summing to 3.6 min.", "r²SCAN relaxation, 2 runs (spin-polarised, 4 steps): 13 s (12 atoms, 196 k-points) and 35 s (24 atoms, 112 k-points) on 16 vCPUs (AMD EPYC).", "r²SCAN single point with band energies (24 atoms, 280 k-points, bands at 117 k-points, spin-polarised): 1.9 min on 16 vCPUs (AMD EPYC).", "r²SCAN single point with density of states (24 atoms, 60 k-points, 480-point k-mesh for the density of states, spin-polarised): 56 s on 16 vCPUs (AMD EPYC).", "r²SCAN+SOC single point with density of states (24 atoms, 60 k-points, 480-point k-mesh for the density of states): 3.5 min on 16 vCPUs (AMD EPYC).", "Together these used 2.9 vCPU-hours."]}}